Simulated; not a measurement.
{"formula": "InGaS3", "space_group": "Cmc2_1", "property": "point defect", "of": {"defect": "Sn on In's site"}, "method": {"name": "r²SCAN+rVV10 supercell at one k-point, searched from several starting structures in PBEsol, corrected for its size, and set against HSE06's band edges", "program": "VASP 6.6.1, with our DFT code for the band edges and the permittivity, and pydefect 0.10.1 for the correction", "known_error": "Twenty donors' levels were 0.15 eV from measured ones on average, but the seven deeper than 0.1 eV were 0.4 off and the worst 1.4; formation energies were 0.5 eV off for Schottky and Frenkel pairs, nearly all in halides, and a like calculation of neutral oxygen vacancies was 0.8 eV off."}, "notes": ["Charges from +1 to −1 were calculated, in a supercell of 50 atoms whose images lie 9.7 Å apart. There, at one mean-value k-point, away from Γ, VASP relaxed eleven defect structures with PBEsol, and then, with r²SCAN+rVV10, the best at each charge that the defect held. A relaxation stops, often at its first step in the second functional, once it is predicted to gain under 4 meV more in the first or 8 meV in the second, and that gain is counted. One that runs out of steps may have up to 50 meV left. The size correction (after Kumagai and Oba) uses a static permittivity of 6.7 to 12.6 by axis.", "The remaining notes are on the crystal's structure and ground state.", "The gap in r²SCAN+rVV10 is typically 20 to 30% too narrow, by our tests."], "caution": "Some of these results are doubtful; see the notes after them.", "structure": {"cell": {"a": 3.763, "b": 19.235, "c": 6.157}, "sites": [["In", "4a", 0, 0.1667, 0], ["Ga", "4a", 0, 0.3856, 0.0555], ["S", "4a", 0, 0.0646, 0.7064], ["S", "4a", 0, 0.2797, 0.2402], ["S", "4a", 0, 0.3969, 0.6948]], "relaxed_in": "r²SCAN+rVV10", "starting_structure": "a calculated one from the Materials Project"}, "values": {"host_band_gap_eV": 2.77, "stable_charges": [1, 0, -1], "transition_levels": [{"charges": "+1/0", "above_valence_band_eV": 1.94, "below_conduction_band_eV": 0.83}, {"charges": "0/-1", "above_valence_band_eV": 2.16, "below_conduction_band_eV": 0.61}], "formation_energy_with_fermi_level_at_valence_band_top_eV": {"+1": -1.25, "0": 0.69, "-1": 2.85}, "formation_energy_with_fermi_level_in_mid_gap_eV": 0.13, "growth_for_these_energies": {"favours_the_defect": "most", "chemical_potentials_from_elements_at_0_K_eV": {"Sn": -0.58, "In": -1.21}, "in_equilibrium_with": ["solid SnS₂ from the Materials Project", "solid Ga₄SnS₇", "solid Ga₂Sn₂S₅ from the Materials Project"]}, "unpaired_electrons": {"+1": 0, "0": 1, "-1": 0}, "capture_of_a_carrier": {"charge_before": 0, "captures": "hole", "zero_phonon_line_eV": 1.94, "relaxation_energy_eV": 0.43, "mean_phonon_energy_meV": 32, "huang_rhys_factor": 13.4, "classical_barrier_to_nonradiative_capture_eV": 1.32, "emission_peak_if_radiative_eV": 1.51, "emission_width_at_300_K_eV": 0.37}}, "ground_state": {"method": "r²SCAN+rVV10", "program": "our DFT code", "energy_above_hull_meV_per_atom": 0, "magnetic_order": "none"}, "notes_on_the_results": {"notes": ["Aligned by the mean electrostatic potential, HSE06's valence-band top lies 0.38 eV below r²SCAN+rVV10's, and its conduction-band bottom 0.14 eV above r²SCAN+rVV10's, whose gap is 2.26 eV with the supercell's settings. Unless it is said below, a deep level stays put while those edges move, so its depth changes by that edge's shift.", "At a charge of +1, it has 6 S at 2.51 to 2.62 Å, where In had 6 S at 2.54 to 2.68 Å. At a charge of 0, with one unpaired electron and 35% of the atoms' spin on one Sn, it has 6 S at 2.57 to 2.74 Å, where In had 6 S at 2.54 to 2.68 Å. At a charge of −1, it has 6 S at 2.68 to 2.90 Å, where In had 6 S at 2.54 to 2.68 Å.", "At a charge of 0 the defect can capture a hole from the valence-band top, which frees 1.94 eV. The atoms then move, by 2.5 amu^½ Å in mass-weighted distance, and give 0.43 eV to phonons, so the emission peaks at 1.51 eV. Of that relaxation, 0.14 eV is the correction for the cell's size, mostly for the ions' polarisation beyond it. The motion and its forces are only those within the cell. By the forces that set off that motion, the phonons' mean energy is 32 meV, and so the Huang–Rhys factor is 13. That makes the band 0.28 eV wide at half its height in the cold, and 0.37 eV at 300 K. The two states' parabolas cross 1.3 eV up, which is the classical barrier to capture without light. Any error in HSE06's gap passes into these energies. Stiff modes rule the phonons' mean energy, so the Huang–Rhys factor is a lower bound. In our tests in GaN, this method's emission peaks were 0.15 to 0.9 eV too low.", "With the Fermi level less than 1.25 eV above the valence-band top its energy is below zero, so it would form until it had pushed the Fermi level back.", "The charge 0 is stable by only 0.11 eV, which is within this method's error, so it may not be stable at all. Only the nearest neighbours are listed, so longer bonds may be left out. HSE06 often makes so wide a gap too narrow, by a few tenths of an eV or, in the widest, by over 2 eV, so levels may lie further from one edge or both than is given, and one just inside the true gap may be missed. The edges' error also passes into the formation energies of charged states, and of those with a shallow or localised carrier."]}, "run_times": {"this_property": ["Our DFT code, r²SCAN single point, 2 runs (10 atoms): 9 s (40 k-points) and 22 s (200 k-points) on 4 vCPUs (AMD EPYC).", "Our DFT code, r²SCAN single point with band energies, 3 runs (10 atoms): from 12 s (40 k-points, bands at 14 k-points) to 25 s (40 k-points, bands at 63 k-points) on 4 vCPUs (AMD EPYC), summing to 50 s.", "Our DFT code, HSE06 single point with band energies (10 atoms, 48 k-points, bands at 4 k-points): 66 s on 16 vCPUs (AMD EPYC).", "Our DFT code, r²SCAN DFPT Γ-point phonons, permittivity and Born charges with their ground state (10 atoms, 60 k-points, further k-points of its own for the field's response): 38 s on 16 vCPUs (AMD EPYC).", "pydefect, finite-size charge corrections, 12 runs: 2 to 3 s each on 4 vCPUs (AMD EPYC), summing to 27 s.", "Its runs, timed or not, include those on the perfect crystal, and any on an element, but not those behind its hull of competing phases."]}}